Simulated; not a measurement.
{"formula": "GaNbO4", "space_group": "Pnc2", "property": "band gap", "method": {"name": "HSE06, without phonons or spin–orbit coupling, but for the values that name the coupling", "program": "dft"}, "notes": ["HSE06's band edges were sought on its k-mesh, at points where the ground state's bands lie at or near their edges, and where its own levels pointed to a narrower gap. So a place that symmetry doesn't fix is usually taken from those bands, and is only rough.", "Coordinates of k are in the reciprocal axes of the conventional cell."], "values": {"band_gap_eV": 4.71, "gap_type": "indirect", "valence_top_at": "near k = (0.11, 0, 0)", "conduction_bottom_at": "near k = (0.3, 0.1, 0.5)", "least_direct_gap_eV": 4.8, "least_direct_gap_at": "near k = (0.17, 0.29, 0)", "band_gap_with_spin_orbit_eV": 4.67}, "structure": {"cell": {"a": 4.913, "b": 4.657, "c": 5.58}, "sites": [["Ga", "2a", 0, 0, 0], ["Nb", "2b", 0.5, 0, 0.3658], ["O", "4c", 0.1809, 0.2295, 0.2783], ["O", "4c", 0.3248, 0.7241, 0.5569]], "relaxed_in": "r²SCAN", "starting_structure": "a calculated one from the Alexandria database"}, "ground_state": {"method": "r²SCAN", "program": "dft", "energy_above_hull_meV_per_atom": 22, "band_gap_eV": 3.6, "magnetic_order": "none"}, "notes_on_the_results": {"notes": ["The gap with spin–orbit coupling is HSE06's, less the 0.04 eV that the coupling takes from the gap in r²SCAN on this structure.", "The remaining notes are on the crystal's structure and ground state.", "The crystal lies 22 meV per atom above another structure of this formula, one from the Materials Project in space group C2/m."], "on_the_method": {"known_error": "In our tests on 35 oxides of early transition metals to which it gave over 4 eV, HSE06's gap was always wider than the measured one, mostly an edge of absorption, by 1.0 eV on average."}}, "run_times": {"this_property": ["HSE06 single point with band energies (12 atoms, 54 k-points, bands at 11 k-points): 18 s on 16 vCPUs (AMD EPYC).", "r²SCAN+SOC single point with band energies (12 atoms, 72 k-points, with a search for the band edges over many further k-points): 23 s on 16 vCPUs (AMD EPYC).", "Together these used 11 vCPU-minutes.", "Of these, the runs added for a study of the band edges with spin–orbit coupling (methods run: r²SCAN+SOC) used 6.1 vCPU-minutes.", "A calculation may also rest on runs that weren't added for it."]}}